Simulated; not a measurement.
{"series": "A metal's adatom takes a ligand from the terrace and desorbs (the metal and its face: Ni on NiAl(110); the atoms of that element that it already has: 1; its other ligands, which are O atoms: 0; the atoms of that element on the cell's terrace: 4)", "what_changes": "the element that it takes", "about": "These values are gathered from the members' own records, and the series may have further members that aren't given here. A pair of members is compared in the methods that have both. The methods disagree on it if two put it in opposite orders, each by more than any stated margin, and it's otherwise too close to tell if one is within that margin. Signs are counted likewise. A percentage is null where the mean size is within the margin. Agreement between methods doesn't show that they're right.", "quantities": [{"quantity": "the barrier to the ligand's uptake, from the lowest earlier minimum, in eV", "methods_and_checks": ["Plane-wave PAW DFT on slabs in the DFT code, with no zero-point terms. A learned potential proposed the structures, r²SCAN+rVV10 converged them, and any other method is a single point on those. This sort of step hasn't been checked against measurements. In a related check of 14 measured bonds of H, O, Cl and I atoms to metals, r²SCAN+rVV10 overbound by a mean 12% (28% in the four with a halogen), where RPBE erred by 5%. RPBE has no dispersion term, so can put a state that dispersion binds, as it does a large adsorbed molecule, far too high. The methods' agreement is therefore also counted without it. Each member's path starts from just one arrangement. So a difference of several tenths of an eV, or as much as a barrier itself, may only reflect the side from which the ligand comes, or a missed path."], "members": [{"member": "F", "note": "Its own record lists a doubt. It counts from a form of the surface 0.14 eV below the prepared one. The barrier counts from before a move of 3.6 Å to the path's start, whose own saddle wasn't located. Its path ends 0.25 eV above the lowest adsorbed product found. ", "r²SCAN+rVV10": 0.24, "rev-vdW-DF2": -0.05, "RPBE": -0.27}, {"member": "Cl", "note": "Its own record lists a doubt. It counts from a form of the surface 0.18 eV below the prepared one. Its path ends 0.52 eV above the lowest adsorbed product found. ", "r²SCAN+rVV10": 0.22, "rev-vdW-DF2": 0.44, "RPBE": 0.5}, {"member": "Br", "note": "Its own record lists a doubt. The barrier's saddle is that of the approach across the terrace, with the new bond's atoms still 5.1 Å apart. Its path ends 0.18 eV above the lowest adsorbed product found. The new bond forms over another saddle than the barrier's, which r²SCAN+rVV10 puts at +0.09 eV from the surface before the step.", "r²SCAN+rVV10": 0.09, "rev-vdW-DF2": 0.03, "RPBE": -0.02}], "agreement": {"margin": 0.03, "all methods but RPBE": {"on_each_member's_sign": {"agree": 1, "disagree": 1, "too_close_to_tell": 1}, "on_each_pair's_order": {"agree": 1, "disagree": 1, "too_close_to_tell": 1}}, "all methods": {"on_each_member's_sign": {"agree": 1, "disagree": 1, "too_close_to_tell": 1}, "on_each_pair's_order": {"agree": 1, "disagree": 1, "too_close_to_tell": 1}}, "rev-vdW-DF2 against r²SCAN+rVV10": {"on_each_member's_sign": {"agree": 1, "disagree": 1, "too_close_to_tell": 1}, "on_each_pair's_order": {"agree": 1, "disagree": 1, "too_close_to_tell": 1}, "mean_difference": -0.0433, "mean_absolute_difference_as_percent_of_the_mean_size": 103.6, "mean_absolute_difference_in_changes_between_members_as_percent_of_their_mean_size": 340.0}, "RPBE against r²SCAN+rVV10": {"on_each_member's_sign": {"agree": 1, "disagree": 1, "too_close_to_tell": 1}, "on_each_pair's_order": {"agree": 1, "disagree": 1, "too_close_to_tell": 1}, "mean_difference": -0.113, "mean_absolute_difference_as_percent_of_the_mean_size": 163.6, "mean_absolute_difference_in_changes_between_members_as_percent_of_their_mean_size": 526.7}}}, {"quantity": "the reaction energy of the ligand's uptake, to the lowest adsorbed product found, in eV", "methods_and_checks": ["Plane-wave PAW DFT on slabs in the DFT code, with no zero-point terms. A learned potential proposed the structures, r²SCAN+rVV10 converged them, and any other method is a single point on those. This sort of step hasn't been checked against measurements. In a related check of 14 measured bonds of H, O, Cl and I atoms to metals, r²SCAN+rVV10 overbound by a mean 12% (28% in the four with a halogen), where RPBE erred by 5%. RPBE has no dispersion term, so can put a state that dispersion binds, as it does a large adsorbed molecule, far too high. The methods' agreement is therefore also counted without it."], "members": [{"member": "F", "note": "Its own record lists a doubt. It counts from a form of the surface 0.14 eV below the prepared one. r²SCAN+rVV10 chose that product, and in RPBE the path's end is lower.", "r²SCAN+rVV10": -0.21, "rev-vdW-DF2": 0.09, "RPBE": -0.09}, {"member": "Cl", "note": "Its own record lists a doubt. It counts from a form of the surface 0.18 eV below the prepared one.", "r²SCAN+rVV10": -0.31, "rev-vdW-DF2": -0.14, "RPBE": -0.17}, {"member": "Br", "note": "Its own record lists a doubt.", "r²SCAN+rVV10": -0.24, "rev-vdW-DF2": -0.15, "RPBE": -0.14}], "agreement": {"margin": 0.03, "all methods but RPBE": {"on_each_member's_sign": {"agree": 2, "disagree": 1}, "on_each_pair's_order": {"agree": 1, "disagree": 0, "too_close_to_tell": 2}}, "all methods": {"on_each_member's_sign": {"agree": 2, "disagree": 1}, "on_each_pair's_order": {"agree": 1, "disagree": 0, "too_close_to_tell": 2}}, "rev-vdW-DF2 against r²SCAN+rVV10": {"on_each_member's_sign": {"agree": 2, "disagree": 1}, "on_each_pair's_order": {"agree": 1, "disagree": 0, "too_close_to_tell": 2}, "mean_difference": 0.187, "mean_absolute_difference_as_percent_of_the_mean_size": 73.7, "mean_absolute_difference_in_changes_between_members_as_percent_of_their_mean_size": 210.0}, "RPBE against r²SCAN+rVV10": {"on_each_member's_sign": {"agree": 3, "disagree": 0}, "on_each_pair's_order": {"agree": 1, "disagree": 0, "too_close_to_tell": 2}, "mean_difference": 0.12, "mean_absolute_difference_as_percent_of_the_mean_size": 47.4, "mean_absolute_difference_in_changes_between_members_as_percent_of_their_mean_size": 40.0}}}, {"quantity": "the desorption energy of the lowest adsorbed product found, in eV", "methods_and_checks": ["Plane-wave PAW DFT on slabs in the DFT code, with no zero-point terms. A learned potential proposed the structures, r²SCAN+rVV10 converged them, and any other method is a single point on those. This sort of step hasn't been checked against measurements. In a related check of 14 measured bonds of H, O, Cl and I atoms to metals, r²SCAN+rVV10 overbound by a mean 12% (28% in the four with a halogen), where RPBE erred by 5%. RPBE has no dispersion term, so can put a state that dispersion binds, as it does a large adsorbed molecule, far too high. The methods' agreement is therefore also counted without it."], "members": [{"member": "F", "note": "Its own record lists a doubt. r²SCAN+rVV10 chose that product, and in RPBE the path's end is lower.", "r²SCAN+rVV10": 3.68, "rev-vdW-DF2": 3.49, "RPBE": 2.49}, {"member": "Cl", "note": "Its own record lists a doubt.", "r²SCAN+rVV10": 3.15, "rev-vdW-DF2": 3.3, "RPBE": 2.12}, {"member": "Br", "note": "Its own record lists a doubt.", "r²SCAN+rVV10": 3.05, "rev-vdW-DF2": 3.27, "RPBE": 1.8}], "agreement": {"margin": 0.03, "all methods but RPBE": {"on_each_member's_sign": {"agree": 3, "disagree": 0}, "on_each_pair's_order": {"agree": 2, "disagree": 0, "too_close_to_tell": 1}}, "all methods": {"on_each_member's_sign": {"agree": 3, "disagree": 0}, "on_each_pair's_order": {"agree": 2, "disagree": 0, "too_close_to_tell": 1}}, "rev-vdW-DF2 against r²SCAN+rVV10": {"on_each_member's_sign": {"agree": 3, "disagree": 0}, "on_each_pair's_order": {"agree": 2, "disagree": 0, "too_close_to_tell": 1}, "mean_difference": 0.06, "mean_absolute_difference_as_percent_of_the_mean_size": 5.7, "mean_absolute_difference_in_changes_between_members_as_percent_of_their_mean_size": 65.1}, "RPBE against r²SCAN+rVV10": {"on_each_member's_sign": {"agree": 3, "disagree": 0}, "on_each_pair's_order": {"agree": 3, "disagree": 0}, "mean_difference": -1.16, "mean_absolute_difference_as_percent_of_the_mean_size": 35.1, "mean_absolute_difference_in_changes_between_members_as_percent_of_their_mean_size": 34.9}}}, {"quantity": "the reaction energy, to the product in the gas, in eV", "methods_and_checks": ["Plane-wave PAW DFT on slabs in the DFT code, with no zero-point terms. A learned potential proposed the structures, r²SCAN+rVV10 converged them, and any other method is a single point on those. This sort of step hasn't been checked against measurements. In a related check of 14 measured bonds of H, O, Cl and I atoms to metals, r²SCAN+rVV10 overbound by a mean 12% (28% in the four with a halogen), where RPBE erred by 5%. RPBE has no dispersion term, so can put a state that dispersion binds, as it does a large adsorbed molecule, far too high. The methods' agreement is therefore also counted without it."], "members": [{"member": "F", "note": "Its own record lists a doubt. It counts from a form of the surface 0.14 eV below the prepared one.", "r²SCAN+rVV10": 3.47, "rev-vdW-DF2": 3.58, "RPBE": 2.41}, {"member": "Cl", "note": "Its own record lists a doubt. It counts from a form of the surface 0.18 eV below the prepared one.", "r²SCAN+rVV10": 2.84, "rev-vdW-DF2": 3.16, "RPBE": 1.95}, {"member": "Br", "note": "Its own record lists a doubt.", "r²SCAN+rVV10": 2.81, "rev-vdW-DF2": 3.11, "RPBE": 1.66}], "agreement": {"margin": 0.03, "all methods but RPBE": {"on_each_member's_sign": {"agree": 3, "disagree": 0}, "on_each_pair's_order": {"agree": 2, "disagree": 0, "too_close_to_tell": 1}}, "all methods": {"on_each_member's_sign": {"agree": 3, "disagree": 0}, "on_each_pair's_order": {"agree": 2, "disagree": 0, "too_close_to_tell": 1}}, "rev-vdW-DF2 against r²SCAN+rVV10": {"on_each_member's_sign": {"agree": 3, "disagree": 0}, "on_each_pair's_order": {"agree": 2, "disagree": 0, "too_close_to_tell": 1}, "mean_difference": 0.243, "mean_absolute_difference_as_percent_of_the_mean_size": 8.0, "mean_absolute_difference_in_changes_between_members_as_percent_of_their_mean_size": 31.8}, "RPBE against r²SCAN+rVV10": {"on_each_member's_sign": {"agree": 3, "disagree": 0}, "on_each_pair's_order": {"agree": 2, "disagree": 0, "too_close_to_tell": 1}, "mean_difference": -1.03, "mean_absolute_difference_as_percent_of_the_mean_size": 34.0, "mean_absolute_difference_in_changes_between_members_as_percent_of_their_mean_size": 39.4}}}]}